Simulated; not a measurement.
{"formula": "ZrCuSiP", "space_group": "P4/nmm", "property": "dilute substitutional solute", "of": {"solute": "Mo"}, "method": {"name": "r²SCAN supercell, relaxed in a fixed cell and corrected for its strain", "program": "our DFT code", "known_error": "In pure non-magnetic metals, plain r²SCAN missed 22 measured heats of solution by 0.13 eV on average and up to 0.5, 32 changes of volume by 0.6 Å³ and up to 3.8, with transition metals' the worst, and 18 bindings with a vacancy by 0.07 eV and up to 0.2, and all three heats at saturation were 0.3 to 0.7 eV too high; no compound was checked."}, "notes": ["One atom of Mo took the place of one of Zr or Cu or Si or P in a supercell of 64 atoms that repeats every 10.1 Å, and the atoms were relaxed in the fixed cell. Each of four unlike sites was calculated."], "structure": {"origin_choice": 2, "cell": {"a": 3.578, "c": 9.511}, "sites": [["Zr", "2c", 0.25, 0.25, 0.2713], ["Cu", "2a", 0.75, 0.25, 0], ["Si", "2b", 0.75, 0.25, 0.5], ["P", "2c", 0.25, 0.25, 0.831]], "relaxed_in": "r²SCAN", "starting_structure": "a calculated one from the Materials Project"}, "values": {"replaces": "Zr", "heat_of_solution_from_its_element_eV": 0.33, "chemical_potential_of_the_replaced_atom_for_that_heat_from_its_element_eV": -2.56, "heat_of_solution_at_saturation_eV": 1.74, "change_of_volume_Å3_per_solute_atom": -7.2}, "ground_state": {"method": "r²SCAN", "program": "our DFT code", "energy_above_hull_meV_per_atom": 18, "magnetic_order": "none"}, "repeats": [{"of": "a solute", "report": ["Mo as a solute, by VASP in r²SCAN, with the atoms where our DFT code left them, and our DFT code's values in brackets: its heat of solution is 0.32 eV (0.33), its heat at saturation is 1.74 eV (1.74) and it changes the volume by −7.5 Å³ (−7.2).", "Only the sites that gave those values were repeated. The repeat keeps the first calculation's atoms and supercell, so it doesn't show whether a lower form was missed, or test the supercell's size. It takes the first calculation's corrections for finer k-points and for the cell's swelling, its bulk modulus, and its chemical potentials as counted from the elements."], "run_times": {"this_calculation": ["Our DFT code, r²SCAN single point (8 atoms, 128 k-points): 4 s on 4 vCPUs (AMD EPYC)."]}}], "notes_on_the_results": {"notes": ["Its heat of solution on Zr is 0.33 eV, counted from bcc Mo (space group Im-3m). That is for the growth of the host that favours the solute most, with a chemical potential, counted from the element at 0 K, of −2.56 eV for Zr, in equilibrium with elemental Si, solid Cu₄Si from our own calculations, solid ZrP from the Materials Project and solid ZrCu₂P₂ from the Materials Project. The heat would be 1.46 eV on Cu, 3.27 eV on Si and 3.44 eV on P, in the growth that favours each. So those differences needn't be site preferences. The Mo prefers the site of Zr to that of Cu by 1.14 eV where the host is grown poorest in Zr or Cu or Si, and the site of Zr to that of Cu by 0.89 eV where it is poorest in P. At saturation the heat on Zr is 1.74 eV, with chemical potentials, counted from the elements at 0 K, of −1.41 eV for Mo and −2.56 eV for Zr, in equilibrium with elemental Si, solid Cu₄Si from our own calculations, solid ZrP from the Materials Project, solid MoSi₂ from the Materials Project and solid ZrCu₂P₂ from the Materials Project. That heat depends on how stable solid Cu₄Si really is, for which only a predicted structure was used. The higher the heat at saturation, the less dissolves.", "With the Mo on Zr, relaxing moves the nearest atoms: 4 P by 0.08 Å inwards; 4 Si by 0.02 Å inwards; 4 Cu by 0.03 Å inwards. The Mo ends 0.19 Å off the site, and as nearest neighbours has 4 Si at 2.65 Å, 4 P at 2.70 Å and 4 Cu at 3.26 Å. By the cell's stress and the host's bulk modulus, each atom of Mo would shrink the crystal by 7.2 Å³, or 47% of a mean atom's volume. For the fixed cell's strain, 0.02 eV has been taken off its energy there. The Mo has next to no moment.", "On Cu the Mo would change the volume by +6.0 Å³, has a moment of 0.18 μB, and has 4 P at 2.41 Å and 4 Cu at 2.63 Å. On Si it would change the volume by +5.6 Å³, has next to no moment, and has 4 Si at 2.57 Å and 4 Zr at 2.80 Å. On P it would change the volume by +4.3 Å³, ends 1.01 Å off the site, has next to no moment, and has 4 Zr at 2.68 Å, 4 Si at 2.76 Å and 4 Cu at 2.97 Å.", "No site between the atoms was calculated. Each cell was relaxed again after the Mo had been pushed 0.3 Å off its place, so that no symmetry could hold it. That gained no more than 0.02 eV. A lower form may still have been missed. Zero-point motion and the entropy of vibrations are left out."]}, "run_times": {"this_property": ["Our DFT code, r²SCAN single point, 3 runs (8 atoms, 1,176 k-points): 15 to 17 s each on 4 vCPUs (AMD EPYC), summing to 47 s.", "Our DFT code, r²SCAN single point, 9 runs (64 atoms): from 33 s (16 k-points, spin-polarised) to 3.4 min (147 k-points, spin-polarised) on 16 vCPUs (AMD EPYC), summing to 12 min.", "Our DFT code, r²SCAN relaxation in a fixed cell, 13 runs (64 atoms, 16 k-points): from 20 s (6 steps) to 2.4 min (spin-polarised, 5 steps) on 16 vCPUs (AMD EPYC), summing to 9.5 min.", "Its runs, timed or not, include those on the perfect crystal, but not any shared ones behind its elements' energies and its competing phases."]}}